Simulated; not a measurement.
{"formula": "Ba2Mg5Ag5", "space_group": "Pmmm", "property": "plasma frequency and Fermi velocity", "method": {"name": "r²SCAN", "program": "The DFT code and BoltzTraP2 26.3.1", "known_error": "In our tests on 28 metals, its plasma frequencies missed the measured ones by 13% in the median and were mostly too high, most of all in the magnets Fe and FeSn, at 1.7 and 2.6 times the measured."}, "notes": ["BoltzTraP2 interpolated the bands from 2079 irreducible k-points. The sums over the Fermi surface are at 300 K, without spin–orbit coupling. The plasma frequency is Drude's, unscreened. All electrons are taken to have one mean free path λ, which isn't calculated. Correlations that make electrons heavier are left out.", "These are the figures of the magnetic order that is given, and can change much with that order."], "caution": "The crystal's structure or ground state is in some doubt; see the notes after the results.", "values": {"plasma_frequency_eV": 4.52, "rms_fermi_velocity_1e5_m_per_s": 6.42, "resistivity_times_mean_free_path_1e-16_ohm_m2": 17.2, "lowest_plasma_frequency_eV": 3.65, "highest_plasma_frequency_eV": 5.78, "resistivity_times_mean_free_path_along_best_axis_1e-16_ohm_m2": 11.5, "resistivity_times_mean_free_path_along_worst_axis_1e-16_ohm_m2": 24.4, "spin_polarisation_of_current_percent": -6}, "structure": {"cell": {"a": 4.591, "b": 6.166, "c": 10.558}, "sites": [["Ba", "1a", 0, 0, 0], ["Ba", "1g", 0, 0.5, 0.5], ["Mg", "1d", 0.5, 0, 0.5], ["Mg", "4v", 0.5, 0.2526, 0.2418], ["Ag", "1f", 0.5, 0.5, 0], ["Ag", "2q", 0, 0, 0.3307], ["Ag", "2r", 0, 0.5, 0.1639]], "relaxed_in": "r²SCAN", "starting_structure": "a calculated one from the Alexandria database"}, "ground_state": {"method": "r²SCAN", "program": "dft", "energy_above_hull_meV_per_atom": 32, "magnetic_order": "ferromagnetic", "kind_of_order_is_decided_in_this_method": false}, "notes_on_the_results": {"notes": ["The plasma frequency is 5.78 eV along a, 3.81 along b and 3.65 along c, with a root mean square of 4.52.", "The resistivity times λ is 11.5 × 10⁻¹⁶ Ω m² along a, 21.5 along b and 24.4 along c, with a harmonic mean of 17.2.", "The mean plasma frequency is 3.10 eV for the majority spin and 3.29 eV for the minority spin, which add in squares. In these sums the two spins have 0.26 and 0.21 states per eV and atom, with root-mean-square velocities of 5.92 and 6.99 × 10⁵ m/s. With one relaxation time, the current's spin polarisation is 6%, in favour of the minority spin.", "The remaining notes are on the crystal's structure and ground state.", "The magnetic order is undecided, since no order with opposed spins was tried. DFT often gives a metal weak moments that the real one lacks, so this one's may not be real."]}, "run_times": {"this_property": ["r²SCAN single point with band energies, 13 runs (12 atoms, 288 k-points, spin-polarised): from 46 s (bands at 56 k-points) to 84 s (bands at 520 k-points) on 16 vCPUs (AMD EPYC), summing to 14 min.", "BoltzTraP2, band interpolation and Boltzmann transport, 5 runs (12 atoms): from 8 s (15 bands, 56 irreducible k-points) to 37 s (16 bands, 2,079 irreducible k-points) on 4 vCPUs (AMD EPYC), summing to 83 s.", "Together these used 3.8 vCPU-hours."]}}